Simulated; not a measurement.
{"material": "amorphous SiO₂/largely crystalline HfO₂ with an oxide layer of P, at 3.6×10¹⁴ cations/cm²", "family": "thinner and thicker dipole layers between amorphous silica and largely crystalline hafnia", "design": {"dopant": "P", "codopant": null, "share": 50, "cations": 4}, "added_cations_1e14_per_cm2": {"P": 3.63}, "method": "Learned potentials made this structure. NEP89 quenched the two films, and PET-MAD relaxed them, and then, with every mass set to 25 u, melted the middle of the stack at 5000 K, held it at 3200 K for 4.5 ps, cooled it to 1400 K in 9 ps and then to 100 K, and relaxed it. r²SCAN at 500 eV (PAW, Γ point, dipole correction) then relaxed it for up to 12 steps, towards 0.12 eV/Å. Atoms tagged 0 stayed where the potentials put them, and those tagged 2 moved as one body. The undoped stacks' and crystalline oxides' values were calculated beforehand in the DFT code, with the same PAW files. A threshold shift is the vacuum step of a blank, which is the same stack with a layer of HfO₂, less this stack's. In trials with P alone, at eight cations a cell, no chain of bonds joined the silica to the hafnia in 3 of 16 cells. The shift of such a cell is that of two separate faces with the oxide between them, and not of a bonded gate stack. The blank's layer has as many cations as this one. What HSE06 adds to the blank is taken from a blank with eight. No cell was tested for whether bonds still join the silica to the hafnia.", "check_against_measurements": "At this dose the method failed its check. With La, Al and Y, mean shifts from the blank were 0.165 V off, where predicting no shift gives 0.166, though the three came out in the measured order. From the stack with no layer, which wasn't the check's zero, they were 0.05 V off. The measured values were interpolated or scaled from other doses, and the other elements and quantities are unchecked at this one. No measured shift was compared for P.", "limits": "There is no silicon channel, gate metal or fixed charge, and the layer was put at the interface by hand. The potentials have no explicit long-range electrostatics. PET-MAD's energies favour large dipoles more than r²SCAN's do, so it probably exaggerates differences between layers. The slab's free faces can set its gap. The melt's height is fixed by an assumed volume for each oxide, which the added thickness mostly repeats.", "note": "This is one small glass. Its step scatters from glass to glass by 0.6 to 1.2 V, depending on the layer, so only the mean of many is a prediction. A state's shares are as the DFT code divides it among the atoms, and another division would give other shares.", "zero_of_the_shifts": "The blank only adds HfO₂ to HfO₂, which should shift nothing, yet its vacuum step lies 0.21 ± 0.05 V from that of the stack with no layer, for an unknown cause. So the zero of these shifts is unsure by about that much, and those from the blank were mostly more negative than the measured ones.", "threshold_shift_of_all_cells_V": {"mean": -0.43, "standard_error": 0.091, "cells": 123, "mean_from_the_stack_with_no_layer": -0.207}, "r2SCAN": {"vacuum_step_hafnia_less_silica_eV": 0.099, "slab_gap_eV": 3.95, "highest_filled_state_shares": {"Si": 0.0, "O": 0.95, "Hf": 0.05, "P": 0.0}, "lowest_empty_state_shares": {"Si": 0.3, "O": 0.68, "Hf": 0.01, "P": 0.01}, "threshold_shift_V": -0.787, "largest_force_left_eV_per_angstrom": 0.101, "dopants": {"P": {"effective_coordination_number": 3.72, "oxygen_bond_angstrom": 1.532, "share_of_its_oxygens_on_Si": 0.31, "share_of_its_oxygens_on_Hf": 0.56}}, "Si_O_Si_bridges": 44, "oxygens_on_one_Si": 8, "O_O_bonds": 0}, "structure_from_the_learned_potentials": {"cell_angstrom": [10.5, 10.5, 29.0], "elements": "Si O O O O O O O O O Si O Si O O Si Si Si O O O O Si O O O O O Si O O Si O O O Si Si O O O O O O O O Si O Si O O Si Si Si O Si Si Si Si O O Si O O Si O O O Si O O Si O O O Hf Hf Hf O O Hf Hf O O O O Hf O O O Hf O O Hf O O O Hf O O Hf Hf Hf O Hf O O O O Hf O Hf O O O Hf Hf O O O O Hf O Hf O Hf O O O O Hf O O O O O O O Hf O O O O Hf Hf P P O P O O O O O O O O O P", "tags": "10111111100010110000100100100100111111000100100010111111100011001100011121121111111122221112121212122121122122222111212221212212122211211121122211111111111111", "positions_angstrom": [[5.695, 3.689, 11.659], [1.604, 3.578, 8.849], [0.885, 2.432, 10.952], [2.573, 0.859, 12.248], [8.784, 1.662, 10.094], [8.02, 9.68, 10.132], [4.838, 2.306, 11.688], [5.751, 4.51, 10.274], [4.726, 10.29, 11.069], [5.848, 6.997, 9.212], [1.526, 3.075, 7.316], [8.261, 9.441, 5.585], [8.287, 2.092, 11.62], [1.726, 1.472, 7.251], [9.799, 6.814, 12.038], [9.956, 8.09, 13.0], [8.939, 3.014, 6.231], [4.393, 4.19, 7.258], [9.164, 0.213, 7.708], [5.529, 4.785, 6.2], [2.812, 0.95, 9.76], [5.599, 0.946, 6.414], [9.341, 0.075, 6.09], [1.002, 8.467, 13.12], [7.541, 5.536, 7.769], [2.897, 3.779, 6.653], [4.85, 0.39, 13.585], [0.413, 10.182, 5.829], [8.28, 0.438, 9.028], [2.806, 6.27, 13.257], [4.138, 5.215, 8.491], [7.196, 8.347, 6.217], [0.052, 5.0, 10.36], [7.405, 0.815, 12.125], [0.67, 10.249, 10.526], [1.637, 1.026, 10.896], [1.272, 8.992, 9.623], [6.468, 9.011, 12.554], [1.435, 9.415, 8.069], [3.192, 10.084, 6.18], [8.231, 4.339, 5.528], [9.453, 2.368, 12.698], [5.116, 2.912, 7.954], [6.744, 0.899, 8.743], [8.48, 6.667, 9.869], [7.1, 5.345, 6.21], [7.702, 2.66, 7.255], [7.386, 6.855, 8.713], [2.818, 8.813, 10.097], [7.171, 6.848, 5.529], [1.264, 3.912, 10.373], [4.921, 5.798, 9.745], [4.189, 0.92, 12.094], [7.259, 3.34, 11.856], [3.751, 10.102, 9.79], [9.964, 6.506, 10.475], [7.731, 9.796, 11.746], [1.708, 10.411, 6.812], [7.702, 8.119, 7.747], [9.097, 1.572, 5.439], [4.654, 1.363, 15.029], [4.811, 4.612, 12.673], [4.488, 10.1, 8.409], [6.295, 1.896, 7.552], [0.433, 7.632, 9.794], [9.05, 9.31, 12.509], [5.653, 8.899, 6.235], [4.717, 10.113, 6.8], [10.487, 3.394, 6.742], [2.493, 4.438, 11.267], [3.486, 5.428, 12.111], [4.04, 6.411, 10.932], [4.712, 5.947, 23.56], [1.335, 4.258, 18.016], [2.374, 7.827, 14.352], [6.151, 9.45, 22.034], [10.161, 3.23, 14.303], [6.015, 2.068, 15.294], [6.792, 3.875, 17.597], [7.717, 0.494, 19.464], [2.404, 7.774, 19.384], [1.928, 0.265, 17.428], [9.063, 2.675, 15.827], [6.456, 7.887, 17.779], [2.27, 5.949, 23.509], [0.9, 2.449, 22.028], [9.963, 9.449, 23.56], [5.036, 0.7, 21.742], [1.183, 5.905, 20.011], [7.35, 2.243, 16.813], [6.399, 5.933, 19.958], [10.285, 7.699, 21.746], [5.334, 9.41, 17.859], [5.037, 7.698, 21.747], [6.228, 9.428, 15.107], [10.286, 4.2, 21.744], [0.066, 2.554, 17.858], [2.27, 2.45, 23.502], [9.679, 5.15, 14.347], [8.817, 4.198, 23.137], [6.154, 2.449, 22.039], [7.522, 4.356, 19.392], [9.963, 5.949, 23.56], [7.564, 7.732, 19.434], [3.721, 9.49, 19.093], [5.036, 4.198, 21.746], [2.312, 0.697, 21.547], [0.851, 1.99, 19.596], [0.902, 5.95, 22.034], [2.27, 9.453, 23.507], [3.564, 4.197, 23.134], [7.521, 2.452, 23.516], [7.564, 4.195, 21.553], [8.882, 1.414, 18.063], [2.75, 4.387, 19.436], [0.015, 5.86, 18.326], [7.564, 0.704, 21.553], [3.446, 2.466, 19.338], [7.563, 7.699, 21.552], [4.711, 9.448, 23.558], [3.564, 0.697, 23.132], [6.868, 2.46, 19.931], [6.151, 5.948, 22.036], [3.129, 4.328, 15.901], [3.565, 7.697, 23.136], [7.521, 9.452, 23.507], [6.234, 9.502, 19.848], [2.314, 4.201, 21.548], [1.314, 9.493, 19.996], [8.816, 7.698, 23.136], [9.965, 2.448, 23.557], [10.285, 0.698, 21.742], [8.855, 6.216, 19.344], [2.054, 9.879, 15.039], [4.712, 2.446, 23.561], [6.472, 0.567, 17.746], [9.392, 3.95, 18.541], [2.489, 0.674, 19.486], [7.521, 5.95, 23.509], [8.76, 9.323, 19.385], [3.603, 6.111, 19.169], [2.314, 7.699, 21.552], [0.901, 9.449, 22.032], [8.817, 0.698, 23.137], [2.382, 3.339, 15.131], [2.736, 10.026, 16.372], [1.112, 7.468, 17.975], [9.972, 6.396, 15.204], [1.153, 2.598, 15.86], [9.391, 6.222, 16.57], [3.406, 8.663, 16.668], [0.98, 6.677, 15.268], [4.116, 0.405, 16.252], [1.606, 3.725, 13.848], [3.361, 2.196, 14.576], [4.32, 8.432, 13.697], [9.327, 7.606, 14.451], [5.568, 9.255, 13.805]]}, "structure_after_r2SCAN": {"cell_angstrom": [10.5, 10.5, 29.0], "elements": "Si O O O O O O O O O Si O Si O O Si Si Si O O O O Si O O O O O Si O O Si O O O Si Si O O O O O O O O Si O Si O O Si Si Si O Si Si Si Si O O Si O O Si O O O Si O O Si O O O Hf Hf Hf O O Hf Hf O O O O Hf O O O Hf O O Hf O O O Hf O O Hf Hf Hf O Hf O O O O Hf O Hf O O O Hf Hf O O O O Hf O Hf O Hf O O O O Hf O O O O O O O Hf O O O O Hf Hf P P O P O O O O O O O O O P", "tags": "10111111100010110000100100100100111111000100100010111111100011001100011121121111111122221112121212122121122122222111212221212212122211211121122211111111111111", "positions_angstrom": [[5.736, 3.636, 11.65], [1.604, 3.578, 8.849], [0.938, 2.406, 10.961], [2.644, 0.816, 12.269], [8.799, 1.651, 10.084], [8.097, 9.658, 10.108], [4.91, 2.234, 11.692], [5.781, 4.48, 10.267], [4.759, 10.245, 11.06], [5.848, 6.997, 9.212], [1.526, 3.075, 7.316], [8.261, 9.441, 5.585], [8.345, 2.041, 11.641], [1.726, 1.472, 7.251], [9.859, 6.732, 12.04], [10.02, 7.958, 13.07], [8.939, 3.014, 6.231], [4.393, 4.19, 7.258], [9.164, 0.213, 7.708], [5.529, 4.785, 6.2], [2.836, 0.923, 9.769], [5.599, 0.946, 6.414], [9.341, 0.075, 6.09], [1.041, 8.397, 13.213], [7.541, 5.536, 7.769], [2.897, 3.779, 6.653], [5.0, 0.246, 13.556], [0.413, 10.182, 5.829], [8.28, 0.438, 9.028], [2.839, 6.188, 13.287], [4.138, 5.215, 8.491], [7.196, 8.347, 6.217], [0.049, 4.966, 10.328], [7.524, 0.726, 12.148], [0.715, 10.222, 10.557], [1.691, 0.997, 10.929], [1.285, 8.972, 9.627], [6.538, 8.889, 12.396], [1.435, 9.415, 8.069], [3.192, 10.084, 6.18], [8.231, 4.339, 5.528], [9.526, 2.32, 12.698], [5.116, 2.912, 7.954], [6.744, 0.899, 8.743], [8.492, 6.662, 9.861], [7.1, 5.345, 6.21], [7.702, 2.66, 7.255], [7.386, 6.855, 8.713], [2.838, 8.777, 10.073], [7.171, 6.848, 5.529], [1.274, 3.894, 10.379], [4.94, 5.774, 9.755], [4.265, 0.853, 12.13], [7.297, 3.273, 11.852], [3.77, 10.073, 9.8], [9.98, 6.478, 10.47], [7.838, 9.712, 11.732], [1.708, 10.411, 6.812], [7.702, 8.119, 7.747], [9.097, 1.572, 5.439], [4.929, 1.131, 15.068], [4.844, 4.551, 12.656], [4.488, 10.1, 8.409], [6.295, 1.896, 7.552], [0.438, 7.614, 9.781], [9.101, 9.17, 12.552], [5.653, 8.899, 6.235], [4.717, 10.113, 6.8], [10.487, 3.394, 6.742], [2.508, 4.434, 11.244], [3.516, 5.379, 12.126], [4.075, 6.375, 10.954], [5.034, 5.552, 23.609], [1.656, 3.878, 18.045], [2.497, 7.771, 14.393], [6.473, 9.055, 22.082], [10.419, 3.014, 14.304], [6.342, 1.723, 15.325], [7.112, 3.487, 17.649], [8.053, 0.131, 19.498], [2.691, 7.366, 19.435], [2.156, 0.055, 17.42], [9.388, 2.368, 15.829], [6.741, 7.55, 17.792], [2.593, 5.554, 23.558], [1.223, 2.054, 22.077], [10.285, 9.053, 23.608], [5.358, 0.304, 21.791], [1.465, 5.502, 20.047], [7.7, 1.89, 16.837], [6.718, 5.538, 19.994], [10.607, 7.304, 21.794], [5.673, 9.099, 17.925], [5.36, 7.303, 21.795], [6.386, 9.166, 14.962], [10.609, 3.804, 21.793], [0.41, 2.185, 17.862], [2.593, 2.054, 23.55], [9.99, 4.937, 14.404], [9.139, 3.802, 23.186], [6.476, 2.053, 22.087], [7.85, 3.966, 19.44], [10.285, 5.553, 23.608], [7.847, 7.334, 19.466], [3.953, 9.084, 18.963], [5.359, 3.802, 21.794], [2.634, 0.301, 21.595], [1.147, 1.607, 19.627], [1.224, 5.554, 22.082], [2.593, 9.057, 23.555], [3.887, 3.801, 23.183], [7.844, 2.056, 23.564], [7.887, 3.799, 21.602], [9.216, 1.05, 18.087], [3.046, 3.995, 19.496], [0.314, 5.475, 18.353], [7.886, 0.309, 21.602], [3.746, 2.067, 19.379], [7.886, 7.303, 21.601], [5.034, 9.053, 23.606], [3.887, 0.302, 23.18], [7.192, 2.068, 19.98], [6.473, 5.552, 22.084], [3.307, 4.249, 15.821], [3.888, 7.302, 23.184], [7.843, 9.057, 23.555], [6.503, 9.156, 19.861], [2.637, 3.805, 21.596], [1.635, 9.102, 20.038], [9.138, 7.303, 23.185], [10.287, 2.052, 23.606], [10.607, 0.303, 21.79], [9.158, 5.843, 19.377], [2.239, 9.938, 14.938], [5.034, 2.051, 23.609], [6.821, 0.22, 17.759], [9.711, 3.573, 18.549], [2.756, 0.293, 19.523], [7.844, 5.554, 23.557], [9.034, 8.93, 19.433], [3.906, 5.708, 19.233], [2.636, 7.303, 21.6], [1.224, 9.054, 22.081], [9.139, 0.303, 23.185], [2.64, 3.175, 15.102], [2.912, 9.876, 16.285], [1.416, 7.075, 18.024], [10.171, 6.211, 15.263], [1.45, 2.397, 15.834], [9.621, 5.966, 16.633], [3.396, 8.415, 16.393], [1.138, 6.619, 15.33], [4.36, 0.145, 16.261], [1.869, 3.461, 13.786], [3.709, 2.072, 14.629], [4.405, 8.307, 13.546], [9.422, 7.364, 14.5], [5.676, 9.077, 13.682]]}, "run_times": ["melt and quench of 2 cells with the learned potential PET-MAD, 64 runs (158 atoms): 2,179 to 6,415 s each on 4 vCPUs (AMD EPYC, Intel Xeon).", "r²SCAN relaxation, 128 runs (158 atoms): 103 to 735 s each on 16 vCPUs (AMD EPYC, Intel Xeon).", "HSE06 single point, 4 runs (158 atoms): 361 to 470 s each on 16 vCPUs (AMD EPYC)."]}